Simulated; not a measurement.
{"formula": "Sr8Cu3In4N5", "space_group": "Immm", "property": "Seebeck coefficient against doping and temperature", "of": {"carriers": "holes"}, "method": {"name": "Boltzmann equation at a constant relaxation time, on r²SCAN's bands with spin–orbit coupling", "program": "The DFT code and BoltzTraP2 26.3.1", "known_error": "In our tests on six undoped semimetals at 300 K, it had the wrong sign in four, and missed the measured coefficients by 9 to 177 μV/K. In later tests with the DFT code on ScAs and WSi₂, whose bands overlap by over 1 eV, it had the right signs, and missed their small coefficients by up to 7 μV/K. Our only test on a doped crystal whose bands overlap by over 0.1 eV in r²SCAN was Cu₃SbSe₄, which is really a semiconductor, and there it missed measured coefficients by up to 340 μV/K. Our checks add no k-points between the lines that a note describes, so a value can occasionally be off by several times what they show, above all where many bands cross near an edge, as in a supercell."}, "notes": ["Each mass is that of one parabolic band with as many holes and the same conductivity or Seebeck coefficient. Those are of the holes alone, and count the undoped crystal's own among them. The Seebeck mass is null where no such band was found.", "While one sign of carrier conducts, the coefficient depends on how the relaxation time changes with energy, and not on its length. The second set of values has scattering in proportion to the density of states, which in doped crystals missed measurements by more, nearly always falling short, and sometimes had the wrong sign. Among undoped semimetals it had the measured sign in CoSi, NbP, NbAs, TaAs and ScAs, but on r²SCAN's bands not in Fe₂VAl.", "Doping only moves the Fermi level in the static crystal's bands, which is crude at 10²¹ per cm³. Phonon drag and polarons are left out, and whether the crystal can be so doped or so heated isn't calculated."], "caution": "Some of these results are doubtful; see the notes after them.", "structure": {"cell": {"a": 3.819, "b": 12.393, "c": 18.948}, "sites": [["Sr", "8l", 0, 0.3482, 0.4019], ["Sr", "8l", 0, 0.352, 0.2109], ["Cu", "2a", 0, 0, 0], ["Cu", "4i", 0, 0, 0.1924], ["In", "4g", 0, 0.35, 0], ["In", "4i", 0, 0, 0.4177], ["N", "2b", 0, 0.5, 0.5], ["N", "8l", 0, 0.1506, 0.1944]], "relaxed_in": "r²SCAN", "starting_structure": "a measured one from the Crystallography Open Database"}, "values": {"net_doping_per_cm3": [1e+18, 1e+19, 1e+20, 1e+21], "seebeck_coefficient_microvolt_per_K": {"300 K": [-10, -10, -7, 23], "600 K": [-4, -3, -1, 24], "900 K": [8, 8, 9, 24]}, "seebeck_coefficient_with_scattering_by_density_of_states_microvolt_per_K": {"300 K": [-69, -69, -72, 6], "600 K": [-53, -53, -57, -11], "900 K": [-28, -28, -31, -7]}, "seebeck_coefficient_by_axis_microvolt_per_K": {"a": {"300 K": [-13, -13, -10, 24], "600 K": [-5, -5, -3, 24], "900 K": [7, 7, 8, 24]}, "b": {"300 K": [67, 68, 68, 14], "600 K": [52, 52, 55, 18], "900 K": [20, 21, 24, 11]}, "c": {"300 K": [70, 70, 71, 20], "600 K": [53, 54, 57, 23], "900 K": [16, 17, 21, 11]}}, "conductivity_over_relaxation_time_1e18_per_ohm_m_s": {"300 K": [84, 84, 82, 93], "600 K": [91, 91, 90, 98], "900 K": [94, 94, 94, 100]}, "conductivity_over_relaxation_time_by_axis_1e18_per_ohm_m_s": {"a": {"300 K": [240, 240, 240, 260], "600 K": [260, 260, 260, 280], "900 K": [270, 270, 270, 290]}, "b": {"300 K": [3.8, 3.9, 4.4, 8.0], "600 K": [4.1, 4.1, 4.4, 6.6], "900 K": [4.5, 4.5, 4.6, 5.7]}, "c": {"300 K": [4.5, 4.5, 5.2, 10], "600 K": [5.0, 5.0, 5.4, 8.3], "900 K": [5.6, 5.6, 5.8, 7.2]}}, "undoped_seebeck_coefficient_microvolt_per_K": {"300 K": -10, "600 K": -4, "900 K": 8}, "undoped_seebeck_coefficient_with_scattering_by_density_of_states_microvolt_per_K": {"300 K": -68, "600 K": -53, "900 K": -28}, "undoped_seebeck_coefficient_by_axis_microvolt_per_K": {"a": {"300 K": -13, "600 K": -5, "900 K": 7}, "b": {"300 K": 67, "600 K": 52, "900 K": 20}, "c": {"300 K": 70, "600 K": 53, "900 K": 16}}, "undoped_conductivity_over_relaxation_time_1e18_per_ohm_m_s": {"300 K": 84, "600 K": 91, "900 K": 94}, "undoped_conductivity_over_relaxation_time_by_axis_1e18_per_ohm_m_s": {"a": {"300 K": 240, "600 K": 260, "900 K": 270}, "b": {"300 K": 3.8, "600 K": 4.1, "900 K": 4.5}, "c": {"300 K": 4.5, "600 K": 5.0, "900 K": 5.6}}, "undoped_carriers_of_each_sign_per_cm3": {"300 K": 1.5e+21, "600 K": 1.6e+21, "900 K": 1.6e+21}, "fermi_level_below_the_valence_band_top_eV": {"300 K": [0.51, 0.51, 0.52, 0.61], "600 K": [0.49, 0.49, 0.5, 0.6], "900 K": [0.47, 0.47, 0.49, 0.6]}, "conductivity_mass_in_electron_masses": {"300 K": [1.7, 1.7, 1.9, 2.0], "600 K": [1.3, 1.3, 1.4, 1.7], "900 K": [1.2, 1.2, 1.3, 1.5]}, "seebeck_mass_in_electron_masses": {"300 K": [null, null, null, 3.7], "600 K": [null, null, null, 1.7], "900 K": [null, null, 0.12, 1.0]}, "highest_power_factor_over_relaxation_time_1e10_W_per_m_K2_s": {"300 K": 5.0, "600 K": 5.8, "900 K": 5.7}, "doping_at_that_power_factor_per_cm3": {"300 K": 1e+21, "600 K": 1e+21, "900 K": 1e+21}, "seebeck_coefficient_at_that_power_factor_microvolt_per_K": {"300 K": 23, "600 K": 24, "900 K": 24}, "overlap_of_these_bands_eV": 1.1}, "ground_state": {"method": "r²SCAN", "program": "dft", "energy_above_hull_meV_per_atom": 0, "magnetic_order": "none"}, "notes_on_the_results": {"notes": ["The undoped crystal's own electrons and holes change the coefficient by 10 μV/K or more up to 10²⁰ per cm³ at 300 K, up to 10²¹ at 600 K and up to 10²¹ at 900 K, and the second set's often at heavier doping and lower temperature too. Those values, of which some even have their sign reversed, hang on the overlap, and on giving electrons and holes the same relaxation time. r²SCAN can close a real gap.", "The bands have an overlap of 1.10 eV, against an overlap of 1.13 eV without spin–orbit coupling. A narrow gap or an overlap can change much with the method, and these results with it.", "Within 0.3 eV of their top, the valence bands have maxima at the zone-boundary point k = (0, 0, 1) (one valley). Here k is in the reciprocal axes of the conventional cell. Valleys with a barrier of under 15 meV between them count as one. Where two bands cross, the interpolation can make the crossing look like a valley.", "The sums count the calculated bands' states within 1.2 eV of the band edges, with BoltzTraP2's limit on the Fermi function's argument (fd._FD_XMAX) set to 60. For the second set, our script finds the mean squared velocity at each energy in bins of 0.005 meV, on up to eight randomly shifted k-meshes.", "BoltzTraP2 interpolated the bands from 3,384 k-points that symmetry leaves distinct, and misses further points in and around the overlap by about 5 meV. The crystal's lattice planes lie up to 10.4 Å apart, so each k-point near a band edge was put on a line of 16 across the zone, at right angles to those planes. As a check, the sums were repeated with lines of half as many, and on a coarser mesh of the interpolated bands, each time with other random shifts. That changes the given tables of Seebeck coefficients and conductivities by 3% or less, with a coefficient's size taken as at least 86 μV/K and at most 500.", "If the real crystal has a gap, even HSE06 may leave it too narrow or closed, since the structure was relaxed without one, which can move the bonds that set it.", "The undoped values hang on the overlap, and the coefficient above all on the assumption that electrons and holes have the same relaxation time. At 900 K the two sets disagree even in its sign, so the bands alone don't settle it.", "The values without an axis are for grains of all orientations side by side. It can conduct under 5% as well along b and along c as it does at best, so the coefficient there is of little use, and a few carriers of the other sign can set it.", "The highest power factor is sought among the dopings of 10¹⁷ to 10²¹ per cm³ that give the coefficient the carriers' own sign, and leave the Fermi level within 0.5 eV of the overlap. At 300, 600 and 900 K it is still rising at one of those limits. At 300, 600 and 900 K its coefficient is under 100 μV/K in size, so the carriers' own conduction of heat would leave a poor thermoelectric."]}, "run_times": {"this_property": ["r²SCAN+SOC single point with band energies, 5 runs (20 atoms, 144 k-points): from 56 s (bands at 23 k-points) to 2.3 min (bands at 135 k-points) on 16 vCPUs, summing to 9.7 min.", "r²SCAN+SOC single point with band energies, 17 runs (20 atoms, 144 k-points): from 2.5 min to 8.8 min (both of those: bands at 171 k-points) on 16 vCPUs (Intel Xeon), summing to 85 min.", "BoltzTraP2, band interpolation and Boltzmann transport, 3 runs (20 atoms, 18 bands): from 46 s (1,748 irreducible k-points) to 2.2 min (3,384 irreducible k-points) on 4 vCPUs (AMD EPYC), summing to 4.7 min.", "BoltzTraP2, band interpolation and search for valleys (20 atoms, 18 bands, 654 irreducible k-points): 11 s on 4 vCPUs (AMD EPYC).", "Together these used 26 vCPU-hours."]}}